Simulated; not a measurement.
{"formula": "BaCu2Te2", "space_group": "Pnma", "property": "electric field gradients and quadrupole couplings", "method": {"name": "r²SCAN+rVV10", "program": "dft", "known_error": "In our tests on 74 crystals, 83 quadrupole couplings of various elements lay typically 10% from the measured ones, and within 25% four times in five, though small ones can be far off."}, "notes": ["The gradients are for atoms at rest. Vzz is the tensor's principal value of largest size. A coupling is the size of eQVzz/h, for the isotope's tabulated quadrupole moment Q (Stone, IAEA, INDC(NDS)-0833, 2021). A site's number counts its element's sites in the structure's order.", "Spin–orbit coupling is left out, which can move the gradients at and beside Te. In our tests it moved some heavy elements' by next to nothing, and Bi's in Bi₂Se₃ by over half.", "The remaining notes are on the crystal's structure and ground state.", "r²SCAN+rVV10 puts Cu's and Ag's filled d levels too high, so such a compound's gap is typically 0.6 to 1.1 eV too narrow, and can close.", "With spin–orbit coupling a gap in r²SCAN+rVV10 is usually too narrow, so it needn't be nearer the real one than the gap without."], "caution": "Some of these results are doubtful; see the notes after them.", "values": {"sites": {"Ba": {"Vzz_1e21_V_per_m2": -3.52, "asymmetry": 0.43, "isotope": "137Ba", "quadrupole_coupling_size_MHz": 20.1, "highest_NQR_line_MHz": 10.4}, "Cu1": {"Vzz_1e21_V_per_m2": -1.7, "asymmetry": 0.53, "Vzz_axis": "along b", "isotope": "63Cu", "quadrupole_coupling_size_MHz": 9.04, "highest_NQR_line_MHz": 4.73}, "Cu2": {"Vzz_1e21_V_per_m2": -0.76, "asymmetry": 0.53, "Vzz_axis": "along a (towards a neighbouring Te)", "isotope": "63Cu", "quadrupole_coupling_size_MHz": 4.07, "highest_NQR_line_MHz": 2.13}, "Te1": {"Vzz_1e21_V_per_m2": 7.89, "asymmetry": 0.96}, "Te2": {"Vzz_1e21_V_per_m2": -20.6, "asymmetry": 0.79}}}, "structure": {"cell": {"a": 10.025, "b": 4.42, "c": 11.434}, "sites": [["Ba", "4c", 0.242, 0.25, 0.1772], ["Cu", "4c", 0.0542, 0.25, 0.887], ["Cu", "4c", 0.0749, 0.25, 0.4558], ["Te", "4c", 0.3401, 0.25, 0.4613], ["Te", "4c", 0.4765, 0.25, 0.8307]], "relaxed_in": "r²SCAN+rVV10", "starting_structure": "a calculated one from the Materials Project"}, "ground_state": {"method": "r²SCAN+rVV10", "program": "dft", "energy_above_hull_meV_per_atom": 16, "magnetic_order": "none"}, "notes_on_the_results": {"notes": ["By Löwdin's projections, Cu1's d orbitals hold 9.85 electrons, and dxy + dx²−y² − (dxz + dyz)/2 − dz² is +0.01, with z along the axis of Vzz; Cu2's d orbitals hold 9.84 electrons, and dxy + dx²−y² − (dxz + dyz)/2 − dz² is −0.01, with z along the axis of Vzz. These counts move charge from anions to cations, so they compare only between sites with like neighbours, and to about 0.03 electron. A positive imbalance makes Vzz more positive, but uneven p orbitals, which aren't counted, often outweigh it.", "Where the asymmetry is near 1, Vzz's sign and axis say little.", "The remaining notes are on the crystal's structure and ground state.", "Learned potentials relaxed some other structures of this formula and put them higher, and DFT didn't calculate them, so one may still be lower.", "The ground state's band edges weren't searched for again with spin–orbit coupling, so its gap with that may be too wide."]}, "run_times": {"this_property": ["r²SCAN+rVV10 single point with electric field gradients (20 atoms, 84 k-points): 14 s on 16 vCPUs (AMD EPYC).", "r²SCAN+rVV10 single point (20 atoms, 84 k-points): 29 s on 16 vCPUs (AMD EPYC).", "Together these used 11 vCPU-minutes."]}}